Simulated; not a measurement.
{"formula": "Li2InRhO4", "space_group": "P2/m", "property": "spin–orbit splittings at the band edges", "method": {"name": "r²SCAN with spin–orbit coupling", "program": "dft", "known_error": "In our tests on 11 semiconductors with no atom heavier than tellurium, r²SCAN's split-off energies were typically 5% under the measured ones (in Carrier and Wei, arXiv:cond-mat/0403409), while its gaps are usually too narrow, and its spin splittings have had only one test against measurement (Sakano et al., arXiv:1205.3005)."}, "notes": ["The bands, and so the gap, were made self-consistent with spin–orbit coupling, with no atom moved.", "The crystal has an inversion, which with time reversal keeps every level twofold, so no band's spins are split.", "Coordinates of k are in the reciprocal axes of the conventional cell.", "The remaining notes are on the crystal's structure and ground state.", "The gap of an oxide of Zn, Cd, In or tetravalent Sn in r²SCAN is often half the real one."], "values": {"r²SCAN_gap_without_the_coupling_eV": 1.69, "r²SCAN_gap_with_the_coupling_eV": 1.69, "valence_top_at": "zone-boundary point k = (0.5, 0, −0.5)", "conduction_bottom_at": "zone-boundary point k = (0.5, 0, −0.5)", "valence_spin_splitting_meV": 0, "valence_spin_splitting_coefficient_α_eV_Å": 0, "conduction_spin_splitting_meV": 0, "conduction_spin_splitting_coefficient_α_eV_Å": 0}, "structure": {"cell": {"a": 5.187, "b": 3.117, "c": 5.305, "beta": 109.64}, "sites": [["Li", "1a", 0, 0, 0], ["Li", "1f", 0, 0.5, 0.5], ["In", "1e", 0.5, 0.5, 0], ["Rh", "1g", 0.5, 0, 0.5], ["O", "2m", 0.2581, 0, 0.7463], ["O", "2n", 0.2684, 0.5, 0.2735]], "relaxed_in": "r²SCAN", "starting_structure": "a calculated one from the Alexandria database"}, "ground_state": {"method": "r²SCAN", "program": "dft", "energy_above_hull_meV_per_atom": 24, "magnetic_order": "none"}, "notes_on_the_results": {"notes": ["Without the coupling, neither edge is a threefold level that lies clear of the other bands, so no split-off energy is given."]}, "run_times": {"this_property": ["r²SCAN+SOC single point with band energies (8 atoms, 120 k-points, with a search for the band edges over many further k-points): 7 s on 16 vCPUs (Intel Xeon)."]}}